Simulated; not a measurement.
{"formula": "LaFeNi2", "space_group": "R-3m", "property": "magnetic ground state among collinear orders", "method": {"name": "r²SCAN", "program": "dft", "known_error": "On metals of V to Ni other than oxides and halides in our tests, it told rightly whether a magnet has a net moment or is an antiferromagnet in 82 of 96, made strong magnets' net moments 14% too large on average, and gave moments to 13 of 22 that have no magnetic order. Its competing phases and elements may have used any of our builds. Put on one zero, their energies agreed within 0.13 meV per atom in nine of ten, but about one magnetic run in fifty ended in another state."}, "notes": ["The moments are spins alone, and a site's is that within a sphere whose radius is about 0.4 of its atom's shortest bond.", "r²SCAN puts the magnetic metals Cr, Fe and Co too low in energy beside many of their compounds, so one that has been made can seem unstable, most of all where that element is among its competing phases.", "Plain r²SCAN's moments in the antiferromagnetic metals that we tested were about right where the measured ones are large, but 1 to 2 μB too high where those are about 2 μB or less. Plain r²SCAN also gives moments, small or large, to many metals that have no magnetic order."], "caution": "Some of these results are doubtful; see the notes after them.", "structure": {"cell": {"a": 4.101, "c": 14.698}, "sites": [["La", "3a", 0, 0, 0], ["Fe", "3b", 0, 0, 0.5], ["Ni", "6c", 0, 0, 0.1939]], "relaxed_in": "r²SCAN", "starting_structure": "a calculated one from the Alexandria database"}, "values": {"magnetic_order": "antiferromagnetic", "kind_of_order_is_decided_in_this_method": true, "net_moment_μB_per_formula_unit": 0.0, "site_moments_μB": {"Fe": [2.9, -2.9], "Ni": [0.45, -0.45]}, "list_of_orders": [{"order": "the ground state's order (spins opposed in none of the Fe–Fe pairs at 4.12 Å, all at 5.42 Å and all at 6.80 Å)", "energy_meV_per_magnetic_atom": -53}, {"order": "parallel spins", "energy_meV_per_magnetic_atom": 0}, {"order": "spins opposed in 2/3 of the Fe–Fe pairs at 4.12 Å, 1/3 at 5.42 Å and all at 6.80 Å", "energy_meV_per_magnetic_atom": 78}, {"order": "spins opposed in 2/3 of the Fe–Fe pairs at 4.12 Å, 2/3 at 5.42 Å and none at 6.80 Å", "energy_meV_per_magnetic_atom": 90}]}, "ground_state": {"method": "r²SCAN", "program": "dft", "energy_above_hull_meV_per_atom": 35}, "notes_on_the_results": {"notes": ["By their coarse meshes of k-points, the list's energies can be several meV off.", "Spins are parallel out to 4.10 Å, and opposed in all of the Fe–Fe pairs at 5.44 Å and in all at 6.81 Å. The spins form alternating (001) layers, 4.9 Å apart.", "This is the lowest state found from eight collinear starts. The list's distances and energies, per Fe, are from rougher runs with fewer k-points, on the structure relaxed from parallel spins. With the two compared states relaxed and with the full k-points, this state lies 50 meV per Fe below parallel spins. The list leaves out further states, from +114 up."]}}